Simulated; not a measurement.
{"formula": "Ca2Cr3O8", "space_group": "P-1", "property": "relaxed structure and formation energy", "method": {"name": "r²SCAN+U (U = 1 eV on Cr)", "program": "dft", "known_error": "On oxides and halides with a U in our tests, it missed measured formation enthalpies by 0.03 eV per atom and volumes by 1% on average. Its competing phases and elements may have used any of our builds. Put on one zero, their energies agreed within 0.13 meV per atom in nine of ten, but about one magnetic run in fifty ended in another state."}, "notes": ["A learned potential took the relaxation's first steps, and DFT finished it. No distortion of lower symmetry was looked for, except any that an order of spins or orbitals brings, so the crystal may be unstable against one.", "The hull is built from a list of measured and predicted phases of these elements, in the same method. Most of those were relaxed by a learned potential and then loosely by DFT, which in a few left the potential's cell as it was.", "The energies of the metals with a U, and of O₂, F₂ and Cl₂, each have a shift that is fitted to measured formation enthalpies.", "A label such as Cr1 counts that element's sites, in the structure's order.", "The formation energy is relative to fcc Ca, Cr's fitted energy and O₂'s fitted energy.", "r²SCAN+U can choose the wrong magnetic order, or give one to a crystal that really has none.", "With a U, an order of the d orbitals can distort a crystal far more than it really does."], "caution": "Some of these results are doubtful; see the notes after them.", "values": {"formation_energy_eV_per_atom": -2.529, "energy_above_hull_meV_per_atom": 63, "band_gap_eV": 0.55, "gap_is_direct": false, "least_direct_gap_eV": 0.59, "density_g_per_cm3": 3.97, "volume_Å3_per_atom": 11.72, "magnetic_order": "ferromagnetic", "kind_of_order_is_decided_in_this_method": true, "net_moment_μB_per_formula_unit": 6.0, "dimensions_of_bonding": 3, "is_polar": false, "nearest_neighbours_Å": {"Cr–O": 1.79, "Ca–O": 2.3}, "neighbours": {"Ca": "6 O at 2.30 to 2.45 Å [CaO₆ trigonal prism]", "Cr1 and Cr2": "6 O at 1.79 to 2.06 Å [CrO₆ octahedron, uneven bonds, angles 78 to 102°]", "O1 and O2": "2 Cr at 1.85 to 1.94 Å (100 to 103° apart) and 2 Ca at 2.30 to 2.45 Å", "O3": "3 Cr (1 at 1.95, 1 at 2.00 and 1 at 2.06 Å) and 1 Ca at 2.31 Å", "O4": "2 Cr at 1.79 and 1.95 Å (98° apart) and 1 Ca at 2.30 Å"}, "shortest_distances_of_other_pairs_Å": {"Cr–Cr": 2.83, "Ca–Cr": 3.25, "Ca–Ca": 3.52}, "lowest_mixture_of_other_formulas": [{"formula": "CaCr2O4", "space_group": "Pnma", "share_of_atoms": 0.538, "formation_energy_eV_per_atom": -2.708, "structure_is_from": "the Materials Project"}, {"formula": "CaCrO4", "space_group": "I4_1/amd", "share_of_atoms": 0.462, "formation_energy_eV_per_atom": -2.456, "structure_is_from": "the Materials Project"}], "energy_above_that_mixture_meV_per_atom": 63}, "structure": {"cell": {"a": 4.985, "b": 5.915, "c": 6.242, "alpha": 61.92, "beta": 72.04, "gamma": 89.63}, "sites": [["Ca", "2i", 0.1707, 0.723, 0.5475], ["Cr", "1a", 0, 0, 0], ["Cr", "2i", 0.4896, 0.2631, 0.9958], ["O", "2i", 0.1051, 0.6841, 0.1921], ["O", "2i", 0.1124, 0.1176, 0.2048], ["O", "2i", 0.408, 0.0969, 0.8022], ["O", "2i", 0.4621, 0.5917, 0.7924]], "relaxed_in": "r²SCAN+U (U = 1 eV on Cr)", "before_relaxation": {"source": "a calculated one from the Alexandria database", "space_group": "C2/m", "cell": {"a": 11.153, "b": 6.028, "c": 5.044, "beta": 110.45}, "sites": [["Ca", "4i", 0.2758, 0, 0.8305], ["Cr", "2a", 0, 0, 0], ["Cr", "4h", 0, 0.2611, 0.5], ["O", "4i", 0.0991, 0, 0.4102], ["O", "4i", 0.3959, 0, 0.5405], ["O", "8j", 0.1005, 0.2175, 0.8918]]}}, "notes_on_the_results": {"notes": ["The crystal's relaxation began in space group C2/m with 13 atoms in the primitive cell, and didn't keep that symmetry.", "Through its 6 O, Ca shares edges with 2 Ca and 3 Cr, and corners with 7 Cr. Through its 6 O, Cr1 shares edges with 2 Ca and 4 Cr, and corners with 6 Ca. Through its 6 O, Cr2 shares edges with 2 Ca and 4 Cr, and corners with 4 Ca.", "Learned potentials relaxed some other structures of this formula and put them higher, and DFT didn't calculate them, so one may still be lower.", "Occupations of the d shells' natural orbitals, out of 1 for each spin, with U = 1 eV on Cr: Cr1, majority 0.97 × 2, 0.44, 0.40, 0.36 and minority 0.33, 0.31, 0.18, 0.13, 0.12; Cr2, majority 0.97, 0.95, 0.44, 0.43, 0.36 and minority 0.33, 0.30, 0.20, 0.13, 0.12.", "The electrons with a U may settle in several states, and this is the lowest that a search found in this cell. The orbitals with a U have less symmetry than the starting structure, and the atoms were free to follow.", "The band gap is indirect, from a point near k = (−0.08, 0.6, 0.22) to the zone-boundary point k = (0.5, 0, 0). Both edges of the gap belong to the majority spin. The least direct gap within one spin lies at the zone-boundary point k = (0.5, 0, 0). Here k is in the reciprocal axes of the conventional cell.", "In our tests on oxides of tetravalent or pentavalent Cr, so narrow a gap in r²SCAN with a U was typically a quarter of HSE06's. So it may be several times too narrow, though the only one that we could set against measurement was too wide."]}, "run_times": {"relaxation_and_ground_state": ["The learned potential PET-OMat, first guess at the structure, which DFT may not use (13 atoms): 10 s on 4 vCPUs (AMD EPYC).", "r²SCAN+U single point, 11 runs (13 atoms): from 11 s (36 k-points, spin-polarised, light settings) to 41 s (60 k-points, spin-polarised) on 4 vCPUs (AMD EPYC), summing to 3.8 min.", "r²SCAN+U single point, 24 runs (spin-polarised): from 12 s (13 atoms, 150 k-points, light settings) to 52 s (13 atoms, 288 k-points) on 16 vCPUs (AMD EPYC), summing to 8.0 min.", "r²SCAN+U search for the lowest filling of the orbitals, 3 runs (13 atoms, spin-polarised, light settings): from 11 s (3×3×3 k-mesh) to 2.2 min (24 k-points) on 4 vCPUs (AMD EPYC), summing to 2.9 min.", "r²SCAN+U relaxation, 6 runs (spin-polarised): from 22 s (13 atoms, 150 k-points, 4 steps) to 57 s (26 atoms, 144 k-points, 2 steps) on 16 vCPUs (AMD EPYC), summing to 3.2 min.", "r²SCAN+U single point with band energies, 3 runs (13 atoms, 288 k-points, spin-polarised): from 21 s (bands at 30 k-points) to 40 s (bands at 447 k-points) on 16 vCPUs (AMD EPYC), summing to 88 s.", "Together these used 3.8 vCPU-hours."]}}